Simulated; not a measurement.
{"formula": "CaNiRh2Ga4", "space_group": "R-3m", "property": "relaxed structure and formation energy", "method": {"name": "r²SCAN", "program": "dft", "known_error": "On alloys and other crystals with few anions or none in our tests, it missed measured formation enthalpies by 0.05 eV per atom and volumes by 1.5% on average. Its competing phases and elements may have used any of our builds. Put on one zero, their energies agreed within 0.13 meV per atom in nine of ten, but about one magnetic run in fifty ended in another state."}, "notes": ["A learned potential took the relaxation's first steps, and DFT finished it. No distortion of lower symmetry was looked for, except any that an order of spins or orbitals brings, so the crystal may be unstable against one.", "The hull is built from a list of measured and predicted phases of these elements, in the same method. Most of those were relaxed by a learned potential and then loosely by DFT, which in a few left the potential's cell as it was.", "In our tests the cohesive energies of 22 transition metals missed by 0.4 eV per atom on average, and a compound carries its elements' errors in proportion.", "The states at the Fermi level are averaged over about 0.1 eV.", "A label such as Ga1 counts that element's sites, in the structure's order.", "The formation energy is relative to fcc Ca, ferromagnetic fcc Ni, fcc Rh and α-Ga.", "Our list of phases has no other structure of this formula, so none was compared."], "values": {"formation_energy_eV_per_atom": -0.577, "energy_above_hull_meV_per_atom": 69, "cohesive_energy_eV_per_atom": 4.2, "band_gap_eV": 0.0, "states_at_fermi_level_per_eV_per_atom": 0.49, "unenhanced_sommerfeld_coefficient_mJ_per_K2_per_mol_of_atoms": 1.16, "density_g_per_cm3": 7.32, "volume_Å3_per_atom": 16.54, "magnetic_order": "none", "dimensions_of_bonding": 3, "is_polar": false, "nearest_neighbours_Å": {"Ni–Ga": 2.52, "Rh–Ga": 2.53, "Ca–Ga": 3.07}, "neighbours": {"Ca": "6 Ga at 3.07 Å [octahedron, angles 85 to 95°]", "Ni": "8 Ga (2 at 2.52 and 6 at 2.55 Å) and 6 Rh at 2.93 Å", "Rh": "7 Ga (3 at 2.53, 3 at 2.54 and 1 at 2.55 Å) and 3 Ni at 2.93 Å", "Ga1": "4 Rh (3 at 2.53 and 1 at 2.55 Å), 3 Ni at 2.55 Å and 6 Ga (3 at 2.91 and 3 at 2.95 Å)", "Ga2": "1 Ni at 2.52 Å, 3 Rh at 2.54 Å, 3 Ga at 2.91 Å and 3 Ca at 3.07 Å"}, "shortest_distances_of_other_pairs_Å": {"Ca–Rh": 3.65}, "lowest_mixture_of_other_formulas": [{"formula": "CaRh2Ga3", "space_group": "P6/mmm", "share_of_atoms": 0.375, "formation_energy_eV_per_atom": -0.723, "structure_is_by_analogy": true}, {"formula": "CaNi2Ga3", "space_group": "Cmcm", "share_of_atoms": 0.375, "formation_energy_eV_per_atom": -0.514, "structure_is_from": "the Materials Project"}, {"formula": "RhGa", "space_group": "Pm-3m", "share_of_atoms": 0.25, "formation_energy_eV_per_atom": -0.727, "structure_is_from": "the Materials Project"}], "energy_above_that_mixture_meV_per_atom": 69}, "structure": {"cell": {"a": 4.15, "c": 26.614}, "sites": [["Ca", "3a", 0, 0, 0], ["Ni", "3b", 0, 0, 0.5], ["Rh", "6c", 0, 0, 0.2299], ["Ga", "6c", 0, 0, 0.1343], ["Ga", "6c", 0, 0, 0.4053]], "relaxed_in": "r²SCAN", "before_relaxation": {"source": "a calculated one from the Alexandria database", "space_group": "R-3m", "cell": {"a": 4.2, "c": 26.728}, "sites": [["Ca", "3a", 0, 0, 0], ["Ni", "3b", 0, 0, 0.5], ["Rh", "6c", 0, 0, 0.2308], ["Ga", "6c", 0, 0, 0.1339], ["Ga", "6c", 0, 0, 0.4037]]}}, "notes_on_the_results": {"notes": ["No lower state came from starting with parallel or opposed spins."]}, "run_times": {"relaxation_and_ground_state": ["The learned potential PET-OMat, first guess at the structure, which DFT may not use (8 atoms): 9 s on 4 vCPUs (AMD EPYC).", "r²SCAN single point, 7 runs (8 atoms): from 8 s (338 k-points, light settings) to 14 s (338 k-points, spin-polarised, light settings) on 4 vCPUs (AMD EPYC), summing to 83 s.", "r²SCAN single point, 3 runs (16 atoms, spin-polarised, light settings): from 12 s (169 k-points) to 25 s (196 k-points) on 16 vCPUs (AMD EPYC), summing to 61 s.", "r²SCAN relaxation (8 atoms, 338 k-points, 5 steps): 11 s on 16 vCPUs (AMD EPYC).", "r²SCAN single point with band energies (8 atoms, 432 k-points, bands at 208 k-points): 10 s on 16 vCPUs (AMD EPYC).", "Together these used 28 vCPU-minutes."]}}